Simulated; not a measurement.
{"subject": "A step of wet etching: the Ti–N bond of TiF₃–NH₂, attacked in water by H₃PO₄, with 3 further water molecules", "context": "The cluster is a free molecule that stands for one site of the oxidised surface of a nitride of Ti, with no lattice to hold it. A metal starts with at most four neighbours here, fewer than it has in many solids, and so may react far more easily than its film. Its levels include its uptake of water, which is taken to be fast, so they aren't like for like with a nonmetal's. It can take up only the case's own few waters, which it shares with any second metal, so it may still have too few. The etchant is met in hot phosphoric acid. Clusters and etchants are crossed systematically, so this needn't be a workable etch, and one step's rate isn't a film's etch rate.", "cluster_smiles": "[F][Ti:1]([F])([F])[NH2:2]", "etchant_smiles": "[OH:3]P(O)(O)=O", "numbered_atoms": "1 is the centre, 2 leaves it, and 3 or an atom like it attacks. Protons on N, O, S and halogens are free to move, so the names are of the starting forms.", "total_charge": 0, "method": {"search": "A learned potential (OrbMol-v2), with a correction for the solvent that we fitted to DFT, searched at random for the complexes, intermediates and saddles, with protons passing directly or by way of the other molecules. It kept only paths on which the named etchant breaks the named bond, though a water may bind the centre too, and which leave the cluster's other bonds whole. So an attack by another of the molecules, on another bond or on a capping group may be faster. Most of that search ran on a quicker network that we taught to copy the potential, which then refined the lowest. A second search tried more of the waters on each metal, and other ways of sharing them and their protons, at the minima and saddles of the likelier paths, and a third did so again at those that then seemed to decide the barrier. DFT converged those that seemed clearly lower, and ωB97M-V chose among them. B3LYP-D4 binds each of a metal's ligands about 10 kJ/mol more weakly than ωB97M-V. That, and its liking for H₃O⁺, were then allowed for in choosing those forms, the paths and the side wells. All structures are closed shells, so no path by way of radicals, or of the solid's own electrons and holes, was searched.", "structures_and_vibrations": "B3LYP-D4 in PySCF, in a C-PCM continuum of water with SMD's radii (but at least 2 Å for metals), then converged the lowest candidates, followed each saddle downhill to both its ends by relaxations in short steps, and gave the vibrations, by differences of its forces. Its basis is def2-SVP on H to F, and def2-TZVP on heavier atoms without the main groups' f functions, with diffuse functions on N, chalcogens and halogens. Every structure, vibration and energy here is from DFT or beyond. ", "energies": "Final energies are single points by PySCF, in the def2-TZVPD basis with density fitting, in SMD's continuum of water at 25 °C, with SMD18's radii for Br and I and at least 2 Å for each metal. Elements past Kr have def2's scalar-relativistic core potentials, and there is no other relativity, no spin–orbit coupling and no counterpoise correction. The second continuum is C-PCM, with 1.2 times the van der Waals radii (1.32 Å for H, and at least 2.4 Å for metals) and no surface tensions. The values in a vacuum are on the same structures. There most ions with two or more negative charges don't bind their last electrons, which only the basis holds in. CCSD(T) is a composite estimate of its basis limit in a vacuum, with ωB97M-V's solvation energy added: Hartree–Fock in quadruple zeta, MP2's correlation extrapolated from triple and quadruple zeta (both by PySCF), and Psi4's DLPNO-CCSD(T) less its local MP2 in triple zeta, with its normal cut-offs, but for a tight one on pairs and looser ones on triples. The bases are jun-cc-pV(n+d)Z for H, B to F and Al to Cl, cc-pwCVnZ for the d block, and aug-cc-pwCVnZ less its highest diffuse shell for the heavier p block, with core potentials from Cu on. The d block's outer cores and the heavier p block's d shells are correlated, and other cores are frozen. On 14 small reactions of ours, the local approximation was 0.014 eV (0.6% of their mean size) from canonical CCSD(T) on average, and at most 0.04 eV (3%), and bound every complex a little too weakly.", "charges_and_bond_orders": "Charges, Wiberg's bond orders (both in intrinsic atomic orbitals) and frontier levels are ωB97M-V's in SMD. Atoms are numbered by their lines in that point's own structure, and angles are in degrees.", "free_energies": "A free energy adds to each method's energy the zero-point and thermal terms of a rigid rotor and harmonic oscillator, with Grimme's free-rotor entropy for soft modes, at 1 mol/L. Each state is the lowest arrangement that was found for it, with no symmetry number or entropy of conformers, so values are for one bond. Changes of conformer and of hydrogen bonds, the moves of protons away from an intermediate's centre or within the reactants' and products' complexes, and a metal's uptake of water are all taken to be fast.", "barriers_and_rates": "The barrier is the largest rise in free energy along the path, from the separate reactants, their complex, or any intermediate that is reached before that rise's top. B3LYP-D4, with estimated thermal terms, judges which minima off the path are so reached. But where such a minimum seemed deep enough to raise the barrier, and its way in lay within about 30 kJ/mol of that top, ωB97M-V at 25 °C settles it for all methods. Every method's barrier is along the path that is lowest by ωB97M-V, which needn't be its own lowest. Rates are Eyring's, with no tunnelling or recrossing. The continuum is that of pure water at 25 °C at every temperature, which is a rough stand-in for a hot or concentrated bath, and its own entropy is counted in the energy. Bringing molecules together costs a gas's entropy here, so a barrier from the separate reactants probably grows too fast with temperature, by roughly 15 kJ/mol in 100 K, and these rates give no reliable activation energy."}, "known_errors": "These calculations missed their check against measurements, in every method. On 31 measured rates of molecules in water, ωB97M-V's barriers are 13 kJ/mol (17%) off on average, which is over a hundredfold in rate. It orders 49 of 53 clearly different pairs of molecules' rates rightly, but its differences are about as far off as the measured ones are large. Against 19 etch rates of Si, Ge and their compounds, each taken as one site's barrier, it's 27 kJ/mol (30%) off, and orders only 16 of 21 clear pairs rightly, so it doesn't predict selectivities. Its 22 activation energies are 30 kJ/mol (51%) too low on average. No molecule tested an oxidation, fluoride's attack on Si, or any bond of Si or Ge but Si–O, and nothing tested HfO₂, ZrO₂, a low-k film or any III–V compound but AlN. For metals, ωB97M-V's barriers are 15 kJ/mol (29%) too low on average for eight exchanges on dissolved Al and Ga. Against nine etch rates of metals' oxides they are 44 (54%) too low, and order only 8 of 14 clear pairs rightly. In our own tests, three new searches in place of the one, with an earlier and less thorough way of following them up, moved 102 barriers by 4 kJ/mol (6%) on average, 13 of them by over 10, and by at most 26. Converging and vibrating the structures again in a triple-zeta basis on every atom moved 21 smaller cases' barriers by 1.2 kJ/mol (1.4%) on average, and by at most 4. The forces leave out the grid's response. Adding it, on a finer grid, moved 34 structures' free energies by 0.3 kJ/mol on average (0.4% of a typical barrier), and by at most 3.", "separate_reactants": {"about": "The zero of every level is the cluster alone at 1 mol/L, and the etchant together with its waters at 1 mol/L, each in the continuum. Its metal has taken up no more water there, so the other levels include any that it then binds.", "cluster": {"centre": "Ti2", "centre's_charge": 1.67, "centre's_neighbours": [{"atoms": "Ti2–N1", "group": "NH₂, which leaves", "length_ang": 1.842, "bond_order": 1.2, "charge": -0.86, "hydrogen_bonds_accepted": 0}, {"atoms": "Ti2–F3", "group": "F", "length_ang": 1.781, "bond_order": 0.84, "charge": -0.48, "hydrogen_bonds_accepted": 0, "angle_from_the_leaving_atom": 108}, {"atoms": "Ti2–F4", "group": "F", "length_ang": 1.782, "bond_order": 0.84, "charge": -0.48, "hydrogen_bonds_accepted": 0, "angle_from_the_leaving_atom": 108}, {"atoms": "Ti2–F5", "group": "F", "length_ang": 1.799, "bond_order": 0.78, "charge": -0.51, "hydrogen_bonds_accepted": 0, "angle_from_the_leaving_atom": 109}], "highest_filled_eV": -10.51, "lowest_empty_eV": 0.064}, "etchant_with_its_waters": {"molecules": "H₃PO₄ + 3 H₂O", "highest_filled_eV": -11.023, "imaginary_modes_counted_as_real_per_cm": ["14i"]}}, "mechanism": "binding first: the metal takes a new group, beside its waters or in place of one, and the bond breaks afterwards", "lowest_path_found": [{"point": "the reactants' complex", "molecules": "TiH₆NO₂F₃ + H₃PO₄ + H₂O", "free_energy_at_25_C_kJ_per_mol": {"ωB97M-V": -96.6, "PBE0-D3(BJ)": -89.7, "r²SCAN-D4": -104.1, "LC-ωPBE-D3(BJ)": -93.5, "ωB97M-V in C-PCM": -111.7}, "energy_without_thermal_terms_by_ωB97M-V_kJ_per_mol": -169.7, "centre": "Ti2", "centre's_charge": 1.63, "centre's_neighbours": [{"atoms": "Ti2–N5", "group": "NH₃, which leaves", "length_ang": 2.231, "bond_order": 0.34, "charge": -0.79, "hydrogen_bonds_accepted": 0}, {"atoms": "Ti2–F1", "group": "F", "length_ang": 1.829, "bond_order": 0.75, "charge": -0.53, "hydrogen_bonds_accepted": 0, "angle_from_the_leaving_atom": 85}, {"atoms": "Ti2–F3", "group": "F", "length_ang": 1.858, "bond_order": 0.66, "charge": -0.53, "hydrogen_bonds_accepted": 1, "angle_from_the_leaving_atom": 86}, {"atoms": "Ti2–F4", "group": "F", "length_ang": 1.811, "bond_order": 0.8, "charge": -0.5, "hydrogen_bonds_accepted": 0, "angle_from_the_leaving_atom": 86}, {"atoms": "Ti2–O11", "group": "OH₂", "length_ang": 2.147, "bond_order": 0.32, "charge": -0.73, "hydrogen_bonds_accepted": 0, "angle_from_the_leaving_atom": 81}, {"atoms": "Ti2–O13", "group": "OH", "length_ang": 1.872, "bond_order": 0.83, "charge": -0.74, "hydrogen_bonds_accepted": 1, "angle_from_the_leaving_atom": 173}]}, {"point": "saddle 1", "what": "Between the two ends of its descents, Ti2–O8 forms.", "unstable_mode_per_cm": "43i", "that_mode_mostly_changes": ["Ti2–O8"], "free_energy_at_25_C_kJ_per_mol": {"ωB97M-V": -68.9, "PBE0-D3(BJ)": -66.2, "r²SCAN-D4": -75.7, "LC-ωPBE-D3(BJ)": -68.4, "ωB97M-V in C-PCM": -70.6}, "energy_without_thermal_terms_by_ωB97M-V_kJ_per_mol": -138.7, "centre": "Ti2", "centre's_charge": 1.64, "centre's_neighbours": [{"atoms": "Ti2–N5", "group": "NH₃, which leaves", "length_ang": 2.154, "bond_order": 0.43, "charge": -0.78, "hydrogen_bonds_accepted": 0}, {"atoms": "Ti2–F1", "group": "F", "length_ang": 1.825, "bond_order": 0.73, "charge": -0.52, "hydrogen_bonds_accepted": 1, "angle_from_the_leaving_atom": 83}, {"atoms": "Ti2–F3", "group": "F", "length_ang": 1.852, "bond_order": 0.67, "charge": -0.52, "hydrogen_bonds_accepted": 1, "angle_from_the_leaving_atom": 82}, {"atoms": "Ti2–F4", "group": "F", "length_ang": 1.847, "bond_order": 0.68, "charge": -0.52, "hydrogen_bonds_accepted": 1, "angle_from_the_leaving_atom": 152}, {"atoms": "Ti2–O8", "group": "OH(P)", "length_ang": 3.249, "bond_order": 0, "charge": -0.88, "hydrogen_bonds_accepted": 1, "angle_from_the_leaving_atom": 63}, {"atoms": "Ti2–O13", "group": "OH", "length_ang": 1.765, "bond_order": 1.19, "charge": -0.68, "hydrogen_bonds_accepted": 0, "angle_from_the_leaving_atom": 101}]}, {"point": "intermediate 1", "what": "an intermediate with the bond whole, and a new group other than water on the metal", "molecules": "TiH₇PNO₅F₃ + 2 H₂O", "free_energy_at_25_C_kJ_per_mol": {"ωB97M-V": -84.1, "PBE0-D3(BJ)": -76.2, "r²SCAN-D4": -90.6, "LC-ωPBE-D3(BJ)": -82.6, "ωB97M-V in C-PCM": -89.9}, "energy_without_thermal_terms_by_ωB97M-V_kJ_per_mol": -152.4, "centre": "Ti2", "centre's_charge": 1.6, "centre's_neighbours": [{"atoms": "Ti2–N5", "group": "NH₃, which leaves", "length_ang": 2.185, "bond_order": 0.4, "charge": -0.78, "hydrogen_bonds_accepted": 0}, {"atoms": "Ti2–F1", "group": "F", "length_ang": 1.816, "bond_order": 0.77, "charge": -0.52, "hydrogen_bonds_accepted": 0, "angle_from_the_leaving_atom": 84}, {"atoms": "Ti2–F3", "group": "F", "length_ang": 1.873, "bond_order": 0.62, "charge": -0.54, "hydrogen_bonds_accepted": 1, "angle_from_the_leaving_atom": 83}, {"atoms": "Ti2–F4", "group": "F", "length_ang": 1.853, "bond_order": 0.67, "charge": -0.52, "hydrogen_bonds_accepted": 1, "angle_from_the_leaving_atom": 160}, {"atoms": "Ti2–O8", "group": "OH(P)", "length_ang": 2.5, "bond_order": 0.14, "charge": -0.86, "hydrogen_bonds_accepted": 0, "angle_from_the_leaving_atom": 79}, {"atoms": "Ti2–O13", "group": "OH", "length_ang": 1.777, "bond_order": 1.16, "charge": -0.68, "hydrogen_bonds_accepted": 0, "angle_from_the_leaving_atom": 96}]}, {"point": "saddle 2", "what": "Between the two ends of its descents, H23 moves from O8 to O12.", "unstable_mode_per_cm": "330i", "that_mode_mostly_changes": ["O8–H23", "O12–H23"], "free_energy_at_25_C_kJ_per_mol": {"ωB97M-V": -73.5, "PBE0-D3(BJ)": -66.2, "r²SCAN-D4": -84.0, "LC-ωPBE-D3(BJ)": -70.5, "ωB97M-V in C-PCM": -71.5}, "energy_without_thermal_terms_by_ωB97M-V_kJ_per_mol": -143.3, "centre": "Ti2", "centre's_charge": 1.59, "centre's_neighbours": [{"atoms": "Ti2–N5", "group": "NH₃, which leaves", "length_ang": 2.199, "bond_order": 0.39, "charge": -0.79, "hydrogen_bonds_accepted": 0}, {"atoms": "Ti2–F1", "group": "F", "length_ang": 1.822, "bond_order": 0.76, "charge": -0.52, "hydrogen_bonds_accepted": 0, "angle_from_the_leaving_atom": 85}, {"atoms": "Ti2–F3", "group": "F", "length_ang": 1.871, "bond_order": 0.63, "charge": -0.55, "hydrogen_bonds_accepted": 1, "angle_from_the_leaving_atom": 84}, {"atoms": "Ti2–F4", "group": "F", "length_ang": 1.856, "bond_order": 0.67, "charge": -0.53, "hydrogen_bonds_accepted": 1, "angle_from_the_leaving_atom": 164}, {"atoms": "Ti2–O8", "group": "O(P)", "length_ang": 2.423, "bond_order": 0.18, "charge": -0.95, "hydrogen_bonds_accepted": 1, "angle_from_the_leaving_atom": 79}, {"atoms": "Ti2–O13", "group": "OH", "length_ang": 1.787, "bond_order": 1.13, "charge": -0.7, "hydrogen_bonds_accepted": 0, "angle_from_the_leaving_atom": 94}], "other_changing_bonds": [{"atoms": "O8–H23", "length_ang": 1.291, "bond_order": 0.34}, {"atoms": "O12–H23", "length_ang": 1.141, "bond_order": 0.48}]}, {"point": "intermediate 2", "what": "an intermediate with the bond whole, and a new group other than water on the metal", "molecules": "TiH₇PNO₅F₃ + 2 H₂O", "free_energy_at_25_C_kJ_per_mol": {"ωB97M-V": -118.2, "PBE0-D3(BJ)": -110.7, "r²SCAN-D4": -122.3, "LC-ωPBE-D3(BJ)": -116.5, "ωB97M-V in C-PCM": -125.1}, "energy_without_thermal_terms_by_ωB97M-V_kJ_per_mol": -195.6, "centre": "Ti2", "centre's_charge": 1.62, "centre's_neighbours": [{"atoms": "Ti2–N5", "group": "NH₃, which leaves", "length_ang": 2.218, "bond_order": 0.36, "charge": -0.79, "hydrogen_bonds_accepted": 0}, {"atoms": "Ti2–F1", "group": "F", "length_ang": 1.834, "bond_order": 0.73, "charge": -0.53, "hydrogen_bonds_accepted": 0, "angle_from_the_leaving_atom": 85}, {"atoms": "Ti2–F3", "group": "F", "length_ang": 1.81, "bond_order": 0.81, "charge": -0.49, "hydrogen_bonds_accepted": 0, "angle_from_the_leaving_atom": 86}, {"atoms": "Ti2–F4", "group": "F", "length_ang": 1.824, "bond_order": 0.77, "charge": -0.51, "hydrogen_bonds_accepted": 0, "angle_from_the_leaving_atom": 176}, {"atoms": "Ti2–O10", "group": "O(P)", "length_ang": 1.902, "bond_order": 0.69, "charge": -0.91, "hydrogen_bonds_accepted": 0, "angle_from_the_leaving_atom": 85}, {"atoms": "Ti2–O13", "group": "OH₂", "length_ang": 2.105, "bond_order": 0.36, "charge": -0.71, "hydrogen_bonds_accepted": 0, "angle_from_the_leaving_atom": 85}]}, {"point": "saddle 3", "what": "Between the two ends of its descents, Ti2–N5 breaks and H18 moves from O9 to N5.", "unstable_mode_per_cm": "134i", "that_mode_mostly_changes": ["Ti2–N5", "N5–H18"], "free_energy_at_25_C_kJ_per_mol": {"ωB97M-V": -67.6, "PBE0-D3(BJ)": -64.7, "r²SCAN-D4": -81.3, "LC-ωPBE-D3(BJ)": -65.9, "ωB97M-V in C-PCM": -78.7}, "energy_without_thermal_terms_by_ωB97M-V_kJ_per_mol": -141.8, "centre": "Ti2", "centre's_charge": 1.64, "centre's_neighbours": [{"atoms": "Ti2–N5", "group": "NH₃, which leaves", "length_ang": 2.82, "bond_order": 0.12, "charge": -0.84, "hydrogen_bonds_accepted": 1}, {"atoms": "Ti2–F1", "group": "F", "length_ang": 1.825, "bond_order": 0.74, "charge": -0.49, "hydrogen_bonds_accepted": 1, "angle_from_the_leaving_atom": 75}, {"atoms": "Ti2–F3", "group": "F", "length_ang": 1.82, "bond_order": 0.75, "charge": -0.51, "hydrogen_bonds_accepted": 0, "angle_from_the_leaving_atom": 74}, {"atoms": "Ti2–F4", "group": "F", "length_ang": 1.773, "bond_order": 0.9, "charge": -0.44, "hydrogen_bonds_accepted": 0, "angle_from_the_leaving_atom": 172}, {"atoms": "Ti2–O10", "group": "O(P)", "length_ang": 1.875, "bond_order": 0.75, "charge": -0.89, "hydrogen_bonds_accepted": 0, "angle_from_the_leaving_atom": 87}, {"atoms": "Ti2–O13", "group": "OH₂", "length_ang": 2.033, "bond_order": 0.45, "charge": -0.69, "hydrogen_bonds_accepted": 0, "angle_from_the_leaving_atom": 83}], "other_changing_bonds": [{"atoms": "N5–H18", "length_ang": 1.779, "bond_order": 0.11}]}, {"point": "the products' complex", "molecules": "TiH₅PO₆F₃⁻ + NH₄⁺ + H₂O", "free_energy_at_25_C_kJ_per_mol": {"ωB97M-V": -136.6, "PBE0-D3(BJ)": -132.8, "r²SCAN-D4": -149.8, "LC-ωPBE-D3(BJ)": -136.6, "ωB97M-V in C-PCM": -147.9}, "energy_without_thermal_terms_by_ωB97M-V_kJ_per_mol": -220.7, "centre": "Ti2", "centre's_charge": 1.61, "centre's_neighbours": [{"atoms": "Ti2–N5", "group": "NH₄, which leaves", "length_ang": 4.808, "bond_order": 0, "charge": -0.61, "hydrogen_bonds_accepted": 0}, {"atoms": "Ti2–F1", "group": "F", "length_ang": 1.813, "bond_order": 0.79, "charge": -0.5, "hydrogen_bonds_accepted": 0}, {"atoms": "Ti2–F3", "group": "F", "length_ang": 1.814, "bond_order": 0.79, "charge": -0.5, "hydrogen_bonds_accepted": 0}, {"atoms": "Ti2–F4", "group": "F", "length_ang": 1.838, "bond_order": 0.72, "charge": -0.54, "hydrogen_bonds_accepted": 0}, {"atoms": "Ti2–O8", "group": "O(P)", "length_ang": 1.88, "bond_order": 0.76, "charge": -0.9, "hydrogen_bonds_accepted": 0}, {"atoms": "Ti2–O11", "group": "OH₂", "length_ang": 2.112, "bond_order": 0.35, "charge": -0.72, "hydrogen_bonds_accepted": 0}, {"atoms": "Ti2–O12", "group": "OH₂", "length_ang": 2.149, "bond_order": 0.33, "charge": -0.72, "hydrogen_bonds_accepted": 0}]}], "barrier": {"at_25_C_kJ_per_mol": {"ωB97M-V": 50.6, "PBE0-D3(BJ)": 46.0, "r²SCAN-D4": 41.0, "LC-ωPBE-D3(BJ)": 50.6, "ωB97M-V in C-PCM": 46.4}, "range_over_the_methods_kJ_per_mol": 9.6, "that_range_as_percent_of_ωB97M-V's_barrier": 19, "by_ωB97M-V_it_runs": "from intermediate 2 to saddle 3", "its_parts_by_ωB97M-V_kJ_per_mol": {"energy_in_a_vacuum": -53.9, "the_continuum": 107.7, "zero_point_energy": -5.0, "thermal_enthalpy": -1.2, "minus_T_times_entropy": 3.0}, "the_same_rise_by_the_structures'_B3LYP-D4_kJ_per_mol": 47.1}, "rates": [{"celsius": 25, "barrier_by_ωB97M-V_kJ_per_mol": 50.6, "log10_of_the_rate_per_second_with_1_mol_per_L_of_etchant": {"ωB97M-V": 3.9, "PBE0-D3(BJ)": 4.7, "r²SCAN-D4": 5.6, "LC-ωPBE-D3(BJ)": 3.9, "ωB97M-V in C-PCM": 4.7}}, {"celsius": 80, "barrier_by_ωB97M-V_kJ_per_mol": 51.2, "log10_of_the_rate_per_second_with_1_mol_per_L_of_etchant": {"ωB97M-V": 5.3, "PBE0-D3(BJ)": 6.0, "r²SCAN-D4": 6.7, "LC-ωPBE-D3(BJ)": 5.3, "ωB97M-V in C-PCM": 5.9}}, {"celsius": 160, "barrier_by_ωB97M-V_kJ_per_mol": 52.3, "log10_of_the_rate_per_second_with_1_mol_per_L_of_etchant": {"ωB97M-V": 6.7, "PBE0-D3(BJ)": 7.2, "r²SCAN-D4": 7.8, "LC-ωPBE-D3(BJ)": 6.6, "ωB97M-V in C-PCM": 7.2}}], "another_path": {"mechanism": "binding first: the metal takes a new group, beside its waters or in place of one, and the bond breaks afterwards", "points": ["the reactants' complex", {"point": "saddle 4", "what": "Between the two ends of its descents, Ti2–O8 forms.", "unstable_mode_per_cm": "48i", "that_mode_mostly_changes": ["Ti2–O8"], "free_energy_at_25_C_kJ_per_mol": {"ωB97M-V": -65.1, "PBE0-D3(BJ)": -63.2, "r²SCAN-D4": -72.2, "LC-ωPBE-D3(BJ)": -65.1, "ωB97M-V in C-PCM": -75.6}, "energy_without_thermal_terms_by_ωB97M-V_kJ_per_mol": -131.1, "centre": "Ti2", "centre's_charge": 1.61, "centre's_neighbours": [{"atoms": "Ti2–N5", "group": "NH₃, which leaves", "length_ang": 2.157, "bond_order": 0.42, "charge": -0.79, "hydrogen_bonds_accepted": 0}, {"atoms": "Ti2–F1", "group": "F", "length_ang": 1.818, "bond_order": 0.76, "charge": -0.53, "hydrogen_bonds_accepted": 0, "angle_from_the_leaving_atom": 83}, {"atoms": "Ti2–F3", "group": "F", "length_ang": 1.877, "bond_order": 0.61, "charge": -0.54, "hydrogen_bonds_accepted": 1, "angle_from_the_leaving_atom": 81}, {"atoms": "Ti2–F4", "group": "F", "length_ang": 1.861, "bond_order": 0.65, "charge": -0.54, "hydrogen_bonds_accepted": 1, "angle_from_the_leaving_atom": 150}, {"atoms": "Ti2–O8", "group": "O(P)", "length_ang": 3.361, "bond_order": 0, "charge": -1.06, "hydrogen_bonds_accepted": 1, "angle_from_the_leaving_atom": 59}, {"atoms": "Ti2–O13", "group": "OH", "length_ang": 1.74, "bond_order": 1.29, "charge": -0.68, "hydrogen_bonds_accepted": 0, "angle_from_the_leaving_atom": 102}], "other_imaginary_modes_counted_as_real_per_cm": ["13i"]}, "intermediate 2", "saddle 3", "the products' complex"], "barrier_at_25_C_kJ_per_mol": {"ωB97M-V": 50.6, "PBE0-D3(BJ)": 46.0, "r²SCAN-D4": 41.0, "LC-ωPBE-D3(BJ)": 50.6, "ωB97M-V in C-PCM": 46.4}}, "net_reaction": {"about": "That bond's reaction with the neutral reagent, between separate molecules in the continuum with no explicit water, each at 1 mol/L but for water, which is pure. Against eight measured equilibria, ωB97M-V's net reactions are 28 kJ/mol (109%) too favourable for the four in which HF replaces a borate's OH, and 6 (47%) off on average for the rest.", "smiles": "O=P(O)(O)O + [NH2][Ti]([F])([F])[F] >> N + O=P(O)(O)[O][Ti]([F])([F])[F]", "free_energy_at_25_C_kJ_per_mol": {"ωB97M-V": -41.4, "PBE0-D3(BJ)": -42.9, "r²SCAN-D4": -46.7, "LC-ωPBE-D3(BJ)": -46.3, "CCSD(T)": -40.6, "ωB97M-V in C-PCM": -37.9}, "energy_without_thermal_terms_by_ωB97M-V_kJ_per_mol": -53.1}, "starts_in_the_search": 10980, "series": ["MF₃–NH₂, in which what changes is the element M", "TiF₃–NH₂ with each etchant"], "structures_ang": {"the separate cluster": ["N 1.036 0.097 -0.439", "Ti -0.671 -0.037 0.241", "F -1.174 1.593 0.752", "F -1.703 -0.790 -1.002", "F -0.643 -1.096 1.694", "H 1.429 -0.546 -1.132", "H 1.726 0.779 -0.114"], "the reactants' complex": ["F -0.317 -2.724 2.004", "Ti 0.155 -0.991 1.658", "F 0.166 0.811 1.207", "F 1.221 -0.797 3.109", "N -1.542 -0.463 3.008", "O 0.891 -0.079 -4.092", "P 0.490 0.330 -2.616", "O 0.292 1.879 -2.699", "O 1.734 0.093 -1.699", "O -0.711 -0.454 -2.223", "O -1.437 -1.059 0.218", "O 0.088 3.005 -0.397", "O 1.419 -1.413 0.343", "H -1.488 0.512 3.316", "H -2.452 -0.581 2.554", "H 1.655 0.395 -4.468", "H -1.551 -1.043 3.851", "H 1.611 -0.533 -0.897", "H -1.909 -1.905 0.165", "H -1.164 -0.822 -0.720", "H 0.858 3.560 -0.196", "H 0.133 2.257 0.239", "H 0.221 2.357 -1.794", "H 1.636 -2.335 0.129"], "saddle 1": ["F -0.198 2.353 0.455", "Ti 1.126 1.470 -0.439", "F 1.921 -0.160 -0.816", "F -0.007 1.228 -1.877", "N 1.784 0.991 1.556", "O 0.963 -2.492 0.092", "P -0.496 -2.338 0.694", "O -0.546 -0.830 1.135", "O -1.545 -2.530 -0.456", "O -0.712 -3.329 1.768", "O -1.443 -1.006 -2.529", "O -2.517 0.739 0.662", "O 2.331 2.673 -0.899", "H 1.158 0.262 1.917", "H 2.739 0.624 1.585", "H 1.330 -1.675 -0.325", "H 1.734 1.789 2.196", "H -1.474 -1.916 -1.270", "H -0.965 -1.441 -3.253", "H -0.930 -0.193 -2.333", "H -1.983 1.553 0.611", "H -3.122 0.874 1.408", "H -1.396 -0.290 0.969", "H 2.249 3.643 -0.851"], "intermediate 1": ["F -0.123 2.391 0.757", "Ti 0.935 1.401 -0.337", "F 1.798 -0.133 -0.978", "F -0.331 1.316 -1.687", "N 2.018 0.924 1.500", "O 1.054 -2.253 0.360", "P -0.471 -1.965 0.643", "O -0.527 -0.374 0.646", "O -1.321 -2.440 -0.583", "O -0.923 -2.614 1.887", "O -1.059 -1.092 -2.759", "O -2.874 0.597 0.964", "O 2.088 2.625 -0.909", "H 1.533 0.203 2.040", "H 2.963 0.577 1.314", "H 1.483 -1.593 -0.241", "H 2.108 1.744 2.107", "H -1.189 -1.925 -1.459", "H -0.320 -1.411 -3.301", "H -0.792 -0.196 -2.462", "H -3.144 0.584 1.896", "H -3.527 0.042 0.507", "H -1.468 0.016 0.787", "H 2.089 3.575 -0.693"], "saddle 2": ["F -0.259 2.349 0.715", "Ti 0.968 1.384 -0.226", "F 2.052 -0.049 -0.747", "F -0.109 1.192 -1.725", "N 1.953 1.103 1.720", "O 1.441 -2.194 0.673", "P -0.131 -1.957 0.665", "O -0.357 -0.421 0.700", "O -0.614 -2.465 -0.761", "O -0.744 -2.732 1.769", "O -2.070 -0.617 -2.044", "O -2.654 0.273 0.348", "O 2.053 2.719 -0.707", "H 1.461 0.402 2.280", "H 2.922 0.788 1.624", "H 1.910 -1.551 0.091", "H 1.967 1.970 2.264", "H -1.172 -1.823 -1.286", "H -2.538 -0.761 -2.881", "H -1.397 0.081 -2.201", "H -3.277 -0.249 0.884", "H -2.733 -0.043 -0.600", "H -1.585 -0.039 0.600", "H 2.913 2.640 -1.156"], "intermediate 2": ["F 1.060 0.340 3.490", "Ti 0.046 -0.405 2.156", "F -0.092 -2.024 2.952", "F -1.534 0.285 2.752", "N 1.989 -1.125 1.364", "O -0.486 -3.153 -0.817", "P -0.578 -1.679 -0.889", "O 0.679 -1.086 -1.647", "O -1.870 -1.248 -1.693", "O -0.662 -0.947 0.476", "O -2.193 1.394 -1.973", "O 0.476 1.552 -1.470", "O 0.532 1.389 1.168", "H 1.954 -2.112 1.095", "H 2.293 -0.604 0.537", "H 2.727 -1.033 2.066", "H 0.712 -0.085 -1.661", "H -2.021 -0.263 -1.789", "H -0.469 1.673 -1.735", "H -2.562 1.659 -2.832", "H 0.998 2.214 -1.950", "H 0.547 1.488 0.171", "H -2.768 1.806 -1.308", "H 1.221 1.963 1.538"], "saddle 3": ["F 0.439 -0.573 2.403", "Ti -0.403 0.749 1.468", "F 0.606 2.048 2.248", "F -1.899 0.918 2.405", "N 2.167 0.554 0.324", "O -1.751 -0.880 -2.269", "P -0.751 -1.176 -1.214", "O -0.726 -2.708 -0.885", "O 0.705 -0.741 -1.649", "O -0.994 -0.430 0.135", "O -1.967 1.870 -2.161", "O 0.703 -3.145 1.241", "O -0.673 2.170 0.040", "H 2.264 1.301 1.017", "H 2.681 -0.248 0.700", "H 2.697 0.884 -0.488", "H -0.147 -2.940 -0.078", "H 1.189 -0.255 -0.921", "H -2.893 2.144 -2.068", "H -1.994 0.892 -2.304", "H 1.638 -3.308 1.038", "H 0.690 -2.283 1.703", "H -1.199 2.068 -0.834", "H -0.382 3.089 0.149"], "the products' complex": ["F 0.126 -2.357 2.737", "Ti -0.404 -0.711 2.191", "F -1.995 -0.751 3.062", "F 0.466 0.235 3.504", "N 0.949 1.801 -1.679", "O -2.969 -1.397 -1.139", "P -1.481 -0.824 -0.942", "O -1.075 -1.252 0.520", "O -1.510 0.695 -0.988", "O -0.629 -1.522 -1.958", "O 1.444 -0.445 1.203", "O -0.917 1.256 1.494", "O 1.898 -0.875 -1.356", "H 1.265 2.459 -0.958", "H 1.557 0.960 -1.677", "H -3.636 -0.968 -0.576", "H 2.112 0.164 1.552", "H 1.648 -0.629 0.237", "H -0.029 1.479 -1.466", "H 2.586 -1.507 -1.610", "H -1.173 1.225 0.523", "H -0.243 1.947 1.595", "H 1.027 -1.241 -1.674", "H 0.985 2.260 -2.595"], "saddle 4": ["F -0.172 1.968 0.811", "Ti 0.400 0.962 -0.591", "F 0.791 -0.761 -1.224", "F -1.354 0.728 -1.171", "N 2.009 0.476 0.760", "O 0.067 -2.854 0.179", "P -0.592 -2.407 1.544", "O -0.115 -1.090 2.021", "O -2.141 -2.552 1.381", "O -0.212 -3.544 2.575", "O -3.214 -1.127 -0.463", "O 1.362 4.629 -1.698", "O 1.182 2.050 -1.700", "H 1.597 -0.183 1.436", "H 2.803 0.013 0.310", "H 0.365 -2.101 -0.397", "H 2.365 1.282 1.280", "H -2.570 -1.991 0.635", "H -2.561 -0.452 -0.752", "H -3.403 -1.655 -1.255", "H 2.110 4.942 -2.232", "H -0.547 -4.435 2.372", "H 0.579 5.035 -2.106", "H 1.251 3.068 -1.713"]}, "run_times": ["search by a learned potential (OrbMol-v2) plus a model of solvation (24 atoms): 761 s on 32 vCPUs (AMD EPYC).", "convergence of saddles, with the descents to their ends, by B3LYP-D4 in C-PCM water, in PySCF, 9 runs (24 atoms): 255 to 1,801 s each on 8 vCPUs (AMD EPYC, Intel Xeon).", "relaxation of the lowest candidates by B3LYP-D4 in C-PCM water, in PySCF, 7 runs (24 atoms): 77 to 706 s each on 8 vCPUs (AMD EPYC, Intel Xeon).", "search by a learned potential (OrbMol-v2) plus a model of solvation, 5 runs (11 to 24 atoms): 82 to 1,484 s each on 16 vCPUs (AMD EPYC, Intel Xeon).", "vibrations by B3LYP-D4 in C-PCM water, in PySCF, 12 runs (11 to 24 atoms): 111 to 1,336 s each on 16 vCPUs (AMD EPYC, Intel Xeon).", "def2-TZVPD single points in PySCF, in four functionals in SMD water, and in ωB97M-V also in C-PCM and a vacuum, 13 runs (24 atoms): 479 to 820 s each on 8 vCPUs (AMD EPYC, Intel Xeon).", "search by a learned potential (OrbMol-v2) plus a model of solvation, 3 runs (4 to 8 atoms): 14 to 161 s each on 4 vCPUs (AMD EPYC).", "relaxation of the lowest candidates by B3LYP-D4 in C-PCM water, in PySCF, 6 runs (4 to 17 atoms): 19 to 1,019 s each on 4 vCPUs (AMD EPYC, Intel Xeon).", "vibrations by B3LYP-D4 in C-PCM water, in PySCF, 3 runs (4 to 8 atoms): 12 to 79 s each on 4 vCPUs (AMD EPYC).", "def2-TZVPD single points in PySCF, in four functionals in SMD water, and in ωB97M-V also in C-PCM and a vacuum, 6 runs (4 to 17 atoms): 14 to 580 s each on 4 vCPUs (AMD EPYC, Intel Xeon)."]}